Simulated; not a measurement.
{"formula": "Ag2In2Te3S", "space_group": "C2", "property": "point defect", "of": {"defect": "In on Ag's site"}, "method": {"name": "HSE06 supercell at one k-point, with the atoms held where r²SCAN+rVV10 left them after a search in PBEsol, and corrected for its size", "program": "VASP 6.6.1, with our DFT code for the band gap and the permittivities, and pydefect 0.10.1 for the correction", "known_error": "This sort of defect wasn't checked systematically, but donors' levels deeper than 0.1 eV were 0.3 eV from measured ones on average, and anion vacancies' 0.5 eV."}, "notes": ["Charges from +2 to 0 were calculated, in a supercell of 48 atoms whose images lie 11.8 Å apart. There, at one mean-value k-point, away from Γ, VASP relaxed ten defect structures with PBEsol, and then, with r²SCAN+rVV10, the best at each charge that the defect held. A relaxation stops, often at its first step in the second functional, once it is predicted to gain under 4 meV more in the first or 8 meV in the second, and that gain is counted. One that runs out of steps may have up to 50 meV left. The size correction (after Kumagai and Oba) uses a static permittivity of 11.6 to 12.4 by axis.", "Only the nearest neighbours are listed, so longer bonds may be left out.", "The remaining notes are on the crystal's structure and ground state.", "r²SCAN+rVV10 puts Cu's and Ag's filled d levels too high, so such a compound's gap is typically 0.6 to 1.1 eV too narrow, and can close.", "With spin–orbit coupling a gap in r²SCAN+rVV10 is usually too narrow, so it needn't be nearer the real one than the gap without."], "caution": "Some of these results are doubtful; see the notes after them.", "values": {"host_band_gap_eV": 1.06, "stable_charges": [2, 0], "further_charges_may_be_stable": true, "transition_levels": [{"charges": "+2/0", "above_valence_band_eV": 0.91, "below_conduction_band_eV": 0.15}]}, "structure": {"cell": {"a": 13.753, "b": 6.366, "c": 6.272, "beta": 116.12}, "sites": [["Ag", "4c", 0.1113, 0, 0.8247], ["In", "4c", 0.1216, 0.4691, 0.3816], ["Te", "2a", 0, 0.735, 0], ["Te", "4c", 0.248, 0.2225, 0.2353], ["S", "2b", 0, 0.2532, 0.5]], "relaxed_in": "r²SCAN+rVV10", "starting_structure": "a calculated one, made by putting other elements into a structure from the Materials Project or the Crystallography Open Database and relaxing it with the learned potential PET-OMat"}, "ground_state": {"method": "r²SCAN+rVV10", "program": "our DFT code", "energy_above_hull_meV_per_atom": 22, "magnetic_order": "none"}, "notes_on_the_results": {"notes": ["VASP then ran HSE06 on three of the defect's structures and on the perfect cell, with the atoms held. Those are the states that were stable in r²SCAN or might become so, and the hybrid hasn't tested any other charge. The valence-band top is the perfect cell's highest level, moved by r²SCAN's step from its k-point to the true top, and the gap of 1.1 eV is HSE06's by our DFT code. These values leave out spin–orbit coupling, which narrows the ground state's gap by 0.11 eV.", "As the Fermi level rises through the gap, the defect's charge goes from +2 to 0. (+2/0) lies 0.91 eV above the valence-band top and 0.15 eV below the conduction-band bottom. It takes more than one electron at once, but there the charge +1 lies 0.02 eV higher, so near that a negative U isn't shown. No negative state was found to be stable in the gap.", "Counting from the valence-band top, the study from r²SCAN+rVV10's energies, in the same gap, has (+2/0) at 0.84 eV.", "At a charge of +2, it has 1 S at 2.55 Å and 3 Te at 2.79 Å, where Ag had 1 S at 2.52 Å and 3 Te at 2.77 to 2.81 Å. At a charge of 0, it has 1 S at 2.79 Å, 1 Ag at 2.92 Å and 3 Te at 3.05 to 3.44 Å, where Ag had 1 S at 2.52 Å and 3 Te at 2.77 to 2.81 Å, and lies 1.0 Å off the site.", "No run was made at a negative charge, since the search stops where PBEsol shows no level of the defect's own for more electrons, so such a state isn't ruled out."]}, "run_times": {"this_property": ["Our DFT code, r²SCAN single point, 2 runs (8 atoms): 9 s (36 k-points) and 50 s (147 k-points) on 4 vCPUs.", "Our DFT code, r²SCAN single point with band energies, 3 runs (8 atoms): from 18 s (96 k-points, bands at 5 k-points) to 88 s (96 k-points, bands at 141 k-points) on 4 vCPUs, summing to 2.1 min.", "Our DFT code, HSE06 single point with band energies (8 atoms, 60 k-points, bands at 1 k-point): 2.1 min on 16 vCPUs (AMD EPYC).", "Our DFT code, HSE06 single point (8 atoms, 60 k-points): 2.0 min on 16 vCPUs (AMD EPYC).", "Our DFT code, r²SCAN DFPT Γ-point phonons, permittivity and Born charges with their ground state (8 atoms, 147 k-points, further k-points of its own for the field's response): 9.1 min on 4 vCPUs (Intel Xeon 6975P-C).", "pydefect, finite-size charge corrections, 11 runs: 2 to 3 s each on 4 vCPUs, summing to 27 s.", "Its runs, timed or not, include those on the perfect crystal, and the semilocal search for the defect's structures."]}}